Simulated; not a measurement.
{"formula": "SrAlGe", "space_group": "P-6m2", "property": "electric field gradients and quadrupole couplings", "method": {"name": "r²SCAN", "program": "dft", "known_error": "In our tests on 74 crystals, 83 quadrupole couplings of various elements lay typically 10% from the measured ones, and within 25% four times in five, though small ones can be far off."}, "notes": ["The gradients are for atoms at rest. Vzz is the tensor's principal value of largest size. A coupling is the size of eQVzz/h, for the isotope's tabulated quadrupole moment Q (Stone, IAEA, INDC(NDS)-0833, 2021)."], "caution": "Some of these results are doubtful; see the notes after them.", "values": {"sites": {"Sr": {"Vzz_1e21_V_per_m2": 1.59, "asymmetry": 0.0, "isotope": "87Sr", "quadrupole_coupling_size_MHz": 11.7, "highest_NQR_line_MHz": 1.95}, "Al": {"Vzz_1e21_V_per_m2": 0.14, "asymmetry": 0.0, "Vzz_axis": "along c", "isotope": "27Al", "quadrupole_coupling_size_MHz": 0.492, "highest_NQR_line_MHz": 0.148}, "Ge": {"Vzz_1e21_V_per_m2": -0.67, "asymmetry": 0.0, "isotope": "73Ge", "quadrupole_coupling_size_MHz": 3.16, "highest_NQR_line_MHz": 0.527}}}, "structure": {"cell": {"a": 4.298, "c": 4.772}, "sites": [["Sr", "1a", 0, 0, 0], ["Al", "1d", "1/3", "2/3", 0.5], ["Ge", "1f", "2/3", "1/3", 0.5]], "relaxed_in": "r²SCAN", "starting_structure": "a calculated one from the Materials Project"}, "ground_state": {"method": "r²SCAN", "program": "dft", "energy_above_hull_meV_per_atom": 0, "magnetic_order": "none"}, "notes_on_the_results": {"notes": ["At Al, a coarser mesh of k-points changes the gradient by 10%.", "By Löwdin's projections, Al's p orbital along the axis of Vzz holds 0.85 electrons, and the two across it 0.66 each on average. These counts move charge from anions to cations, so they compare only between sites with like neighbours, and to about 0.03 electron. So small an imbalance says little about the gradient.", "At Sr and Ge, a coarser mesh of k-points may change the gradient by up to a quarter, or by 0.04 × 10²¹ V/m² where it is small."]}, "run_times": {"this_property": ["r²SCAN single point with electric field gradients (3 atoms, 16,224 k-points): 10 s on 16 vCPUs (AMD EPYC).", "r²SCAN single point with electric field gradients (3 atoms, 6,137 k-points): 21 s on 4 vCPUs (Intel Xeon).", "r²SCAN single point (3 atoms, 3,584 k-points): 24 s on 4 vCPUs (Intel Xeon).", "Together these used 5.7 vCPU-minutes."]}}